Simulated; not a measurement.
{"formula": "CeYS3", "space_group": "Pnma", "property": "orbital make-up of the electronic states", "method": {"name": "r²SCAN, with Löwdin's projections of the states", "program": "our DFT code", "known_error": "In our tests on 61 crystals, our DFT code and VASP agreed within 0.05 eV on a centre and 1 point on a share nine times in ten, but another choice of orbitals often changes a share by 10 to 60% of itself, and typically moves a centre by 0.1 eV, or by 0.3 for an early metal's d and 0.7 for a metal's p."}, "notes": ["Our DFT code projects the states on free atoms' orbitals, made orthogonal by Löwdin's method, and our own script averages over energy, so counts and shares are approximate.", "A shell's centre is the mean energy of the middle 80% of its filled states, over all its element's atoms, and its marks are the means around their 10% and 90% points. Its count includes its share of the bonds, so a formally empty shell has one too.", "The shares of the highest filled and the lowest empty state are means over any states that are degenerate with them. Those within 0.3 eV can differ, since a flatter band nearby can outweigh that state.", "The rest of the states lies in shells that aren't named, such as most elements' outer s, or in no orbital, as between the atoms. Most metals' empty p shells aren't projected on, so their neighbours' counts and shares take in part of that weight.", "The d shells of Ce and Y are wide enough to take in part of the neighbours' states, so their weight in the filled states can be too high.", "These states are calculated without spin–orbit coupling, which would split Ce 4f.", "The remaining notes are on the crystal's structure and ground state.", "r²SCAN leaves the 4f electron of trivalent Ce at the Fermi level, which can make an insulator a metal. A partly filled 4f shell has several states in r²SCAN, and a calculation can end in one that is up to 0.1 eV per atom above the lowest.", "Beside the open 4f shell of trivalent Ce, Eu or Yb, the gap in r²SCAN usually opens at the 4f levels, and was 4 to 8 times too narrow in our tests on five oxides.", "r²SCAN can choose the wrong magnetic order, or give one to a crystal that really has none."], "caution": "The crystal's structure or ground state is in some doubt; see the notes after the results.", "structure": {"cell": {"a": 7.431, "b": 4.015, "c": 15.41}, "sites": [["Ce", "4c", 0.1431, 0.25, 0.2008], ["Y", "4c", 0.2693, 0.25, 0.9563], ["S", "4c", 0.0123, 0.25, 0.3954], ["S", "4c", 0.1501, 0.25, 0.7839], ["S", "4c", 0.3731, 0.25, 0.5619]], "relaxed_in": "r²SCAN", "starting_structure": "a calculated one from the Alexandria database"}, "values": {"filled_shells": {"Ce 5d": {"electrons_per_atom": 1.8, "centre_eV": null, "lower_mark_eV": null, "upper_mark_eV": -2.2}, "Ce 4f": {"electrons_per_atom": 1.2, "centre_eV": -0.41, "lower_mark_eV": -2.7, "upper_mark_eV": -0.1}, "Y 4d": {"electrons_per_atom": 1.7, "centre_eV": null, "lower_mark_eV": null, "upper_mark_eV": -2.1}, "S 3p": {"electrons_per_atom": 4.7, "centre_eV": -3.16, "lower_mark_eV": -4.6, "upper_mark_eV": -1.8}}, "shares_within_0.3_eV_of_the_valence_band_top_percent": {"Ce 4f": 95, "Ce 5d": 2, "S 3p": 2, "Y 4d": 1, "the rest": 1}, "shares_within_0.3_eV_of_the_conduction_band_bottom_percent": {"Ce 5d": 38, "Ce 4f": 31, "Y 4d": 20, "S 3p": 6, "the rest": 6}, "shares_of_the_highest_filled_state_percent": {"Ce 4f": 94, "S 3p": 4, "Y 4d": 1}, "shares_of_the_lowest_empty_state_percent": {"Ce 4f": 47, "Ce 5d": 28, "Y 4d": 16, "S 3p": 4, "the rest": 5}, "other_spins_edge_below_the_valence_band_top_eV": 1.09, "other_spins_edge_above_the_conduction_band_bottom_eV": 0.01, "top_and_bottom_have_opposite_spins": false}, "ground_state": {"method": "r²SCAN", "program": "our DFT code", "energy_above_hull_meV_per_atom": 5, "magnetic_order": "ferromagnetic", "kind_of_order_is_decided_in_this_method": false}, "notes_on_the_results": {"notes": ["Part of Ce 5d lies far down, among the s bands, which pull its lower mark down to −12.7 eV, and can pull its centre too, which comes out at −4.54 eV, so neither is given as a value.", "Part of Y 4d lies far down, among the s bands, which pull its lower mark down to −12.5 eV, and can pull its centre too, which comes out at −4.31 eV, so neither is given as a value.", "Energies are from the valence-band top, and states are counted down to −12 eV, or −17 for Ce 5d, Y 4d and S 3p. A shell may have gaps between its marks, so its centre is a mean and needn't be a level. Weight in a distant band can pull a mark far out, and the centre too.", "The remaining notes are on the crystal's structure and ground state.", "The magnetic order is undecided, since the lowest states are too close to rank with confidence.", "A distortion to a lower symmetry shifts atoms by up to 0.02 Å, which is averaged out in the structure that is given."]}, "run_times": {"this_property": ["Our DFT code, r²SCAN single point with density of states (80 atoms, 36 k-points, 128-point k-mesh for the density of states, spin-polarised): 2.5 h on 16 vCPUs (Intel Xeon)."]}}